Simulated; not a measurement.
{"step": "Si2H6* → 2 SiH3*", "covered_by": "F*, 21 in the cell, or 16.9 a nm²", "face": "tetragonal WSi₂(112)", "about": "Part of a network of reactions for the thermal atomic layer deposition of WSi2 on itself. The slab was cut from the crystal at rev-vdW-DF2's lattice (a = 3.226, c = 7.858 Å), and is 8.4 Å thick, with its lowest 57% of atoms held and Si outermost. In rev-vdW-DF2 it had the lowest surface energy of 19 endings of 9 low-index faces that aren't polar, each in its smallest cell, at chemical potentials midway between those of the film's equilibria with its two neighbouring solids. In rev-vdW-DF2's tests of this slab with Cl, CO and an adatom, a finer k-mesh than the energies' moved an energy of adsorption by up to 0.005 eV (0.3%), a wider cell (where the site was the same) by 0.04 eV (2.4%), and more held layers by 0.09 eV (5.5%), where the percentages are of those energies' mean size. Its outer atoms shift off their symmetric places, in patterns that lie within 0.02 eV a cell of one another. The film is taken to be this form of the crystal, though it may grow in another, or be amorphous.", "method": "Plane-wave PAW DFT in our DFT code. rev-vdW-DF2 made the structures and vibrations, from starts that learned potentials proposed, and r²SCAN+rVV10, optB88-vdW and RPBE are single points on those structures. optB88-vdW is close kin to rev-vdW-DF2, so their agreement shows little. RPBE has no dispersion, so it binds large fragments too weakly, to the slab and to each other. A star marks what is adsorbed. Energies are electronic, with no zero-point energy unless they say so. PET-MAD ran with D3 dispersion. The slab is W24Si60, with its lowest 48 atoms held, in a cell of 1.24 nm² by 27.5 Å, with a dipole correction. Its k-mesh is 2×2 shifted for structures and 3×3 for energies, which are extrapolated from a Gaussian smearing of 0.2 eV. Each energy had a search for lower electronic states. rev-vdW-DF2's also tested for a magnet, and the other methods have spin only where it found one. In a bond or a structure the slab's atoms are marked (s) and the layer's (l), and z is from the slab's highest atom under the layer alone. Atoms count as bonded within 1.22 times the sum of their covalent radii plus 0.1 Å, and hollows of different stacking aren't told apart. Wavenumbers are with the slab held still, so by the reduced mass the stretch of a bond to one of its atoms is too low, by up to about half where that atom is much the lighter. The layer is held still too, so the stretch of a heavy atom's bond to one of its light atoms can be several times too low. The layer's copies are spectators, and whatever the equation names is added to them. Every structure has that same count, which stay whole on the slab but are arranged anew, and its energy is taken against the layer alone, as its own search arranged it, which needn't be the lowest way. What is added can squeeze the spectators into the rest of a small cell, which can cost more than on a wide face at this coverage. Only a metal atom that is added, bare or in a complex, may bond to spectators, and not if one of its ligands is their like. Any other bond to one counts as another species, and so as another step. Whether such a layer would form, or last at a process's temperature, isn't tested here. Each reactant and product is at its lowest found, in a cell of its own with the whole layer. But Si2H6* was sought by landing the free molecule, so a lower form may lie behind a barrier. A path may pass through such a form, and the values still count from the given one.", "the_layer_alone_in_rev-vdW-DF2": {"copies_by_their_bonds": {"F to 1 Si": 13, "F to 1 Si and 1 W": 4, "F to 2 Si": 4}, "it_rebuilds_the_face": "It moves atoms of the slab by up to about 1.4 Å."}, "search": "The learned potential PET-MAD began 36 scans and 80 guesses with the bonds half made, tried tops in 64 further arrangements of the spectators, and refined the lowest.", "known_errors": ["Against 15 barriers of small molecules on Ru, Rh, Ir and NiAl, derived from measurements (three are those of functionals that match molecular beams, one of them RPBE), the mean absolute error was 0.41 eV (46% of the mean size) in rev-vdW-DF2, 0.50 (55%) in r²SCAN+rVV10, 0.35 (39%) in optB88-vdW and 0.16 (18%) in RPBE. On average rev-vdW-DF2 put the 7 from the gas 0.56 eV (77%) too low, the 5 splittings on the surface 0.29 eV (31%) too low and the 3 recombinations 0.28 eV (22%) too high. In rev-vdW-DF2, 29 differences between them of over 0.2 eV (0.87 on average) were 58% off, and 86% had the right sign. So rev-vdW-DF2 missed our pass mark (0.2 eV and 25%, with differences under 50% off and 85% right in sign). RPBE met it. Trends between faces are barely tested. No measured case had a halogen, a precursor or a large ligand, or was on Mo or a silicide.", "That check is of clean faces. Among spectators only two values were checked, water's binding among O on Ru and CO's barrier to burning among O on Rh (with 0.44 of a layer, against the measured 0.5), and the mean absolute error was 0.18 eV (20% of the mean size) in rev-vdW-DF2, 0.33 (37%) in r²SCAN+rVV10, 0.18 (21%) in optB88-vdW and 0.27 (30%) in RPBE. These are too few for a pass.", "A lower arrangement may exist. A fragment that is no step's reactant has seldom had such a start.", "Of 161 random states and tops on covered faces, a search twice as long from another seed found one lower by over 0.1 eV for 29 (18%), by 1.12 eV at most, and only a higher one for 25. It found one for 1 of the 2 that had none.", "In 14 random cases with no spin in the narrower cells, VASP's r²SCAN+rVV10 gave the saddles' heights over their two ends within 0.008 eV of this program's on average (1.0% of their mean size), and 0.04 eV at worst."], "outcome": "Its barrier is unknown, which doesn't show that the step is slow. At the top that was found, a spectator had reacted or been pushed off, or an atom of the slab had left its site. That may mean that the layer leaves it no room or reacts with it, or only that the search failed.", "reaction_energy_eV": {"covered": {"rev-vdW-DF2": 0.95, "r²SCAN+rVV10": 0.73, "optB88-vdW": 0.8, "RPBE": 1.87, "range": "1.14 eV, 105% of their mean size (0.22 eV without RPBE)", "signs": "agree"}, "clean": {"rev-vdW-DF2": -1.38, "r²SCAN+rVV10": -1.55, "optB88-vdW": -1.35, "RPBE": -1.43}}, "doubts": ["Some of these results are doubtful; see the notes after them."], "notes_on_the_results": {"doubts": ["Si2H6*, with the layer, moves an atom of the slab by about 1.17 Å, so it doesn't simply lie on the face as that was cut.", "SiH3*, with the layer, moves an atom of the slab by about 1.49 Å, so it doesn't simply lie on the face as that was cut.", "In rev-vdW-DF2 2 of 3 starts of SiH3* on the clean face didn't stay as they were. The lowest of those became SiH2* + H*, 0.44 eV below the given state, which may be short-lived."]}, "run_times": ["a search for a fragment's layers with the learned potential PET-MAD (113 atoms): 4,293 s on 16 vCPUs (AMD EPYC).", "anneals by molecular dynamics, and relaxations with a learned potential, and not DFT (105 atoms): 107 s on one shared H100.", "relaxations with a learned potential, and not DFT (105 atoms): 2 s on one shared H100.", "rev-vdW-DF2 relaxation of a slab in our DFT code, 4 runs (105 atoms): 83 to 92 s each on 16 vCPUs (AMD EPYC).", "rev-vdW-DF2 single point on a slab in our DFT code, with a search for lower electronic states, 4 runs (105 to 113 atoms): 25 to 426 s each on 16 vCPUs (AMD EPYC, Intel Xeon).", "a search for a fragment's poses with the learned potential PET-MAD (92 atoms): 310 s on 16 vCPUs (AMD EPYC).", "a search for a step's saddles with the learned potential PET-MAD, 2 runs (92 to 113 atoms): 1,187 to 3,090 s each on 16 vCPUs (AMD EPYC, Intel Xeon).", "a search for a fragment's poses among spectators with the learned potential PET-MAD (113 atoms): 965 s on 16 vCPUs (AMD EPYC).", "rev-vdW-DF2 search for a saddle and its ends in our DFT code, with the learned potential PET-MAD choosing the steps (113 atoms): 975 s on 16 vCPUs (Intel Xeon).", "r²SCAN+rVV10 single point on a slab in our DFT code, with a search for lower electronic states (105 atoms): 225 s on 16 vCPUs (Intel Xeon).", "optB88-vdW single point on a slab in our DFT code, with a search for lower electronic states (105 atoms): 119 s on 16 vCPUs (Intel Xeon).", "RPBE single point on a slab in our DFT code, with a search for lower electronic states (105 atoms): 44 s on 16 vCPUs (Intel Xeon).", "r²SCAN+rVV10 single point on a slab in our DFT code, with a search for lower electronic states (113 atoms): 429 s on 32 vCPUs (AMD EPYC).", "optB88-vdW single point on a slab in our DFT code, with a search for lower electronic states (113 atoms): 383 s on 32 vCPUs (Intel Xeon).", "RPBE single point on a slab in our DFT code, with a search for lower electronic states (113 atoms): 176 s on 32 vCPUs (AMD EPYC).", "rev-vdW-DF2 force constants of an adsorbate by finite differences in our DFT code, 2 runs (113 atoms): 287 to 646 s each on 16 vCPUs (AMD EPYC, Intel Xeon)."]}